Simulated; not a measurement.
{"material": "amorphous Ga₂Sn₂O₇ on monolayer WSe₂", "family": "amorphous insulators on monolayer channels", "design": {"channel": "WSe2", "host": "Ga", "guest": "Sn", "share": 0.5, "nitrogen": 0}, "what": "one cell of amorphous Ga₂Sn₂O₇", "formula": "Ga22Sn22O77", "method": "Quenched from the melt with the learned potential PET-MAD, which also gave the vibrations, and relaxed with its cell in r²SCAN (our DFT code). The gap with vibrations is from one snapshot, so its difference from the gap at rest is noisy. A gap is at Γ. It passes over one filled level for every 20 anions, and up to as many empty ones that are spread over fewer than ten atoms. The optical permittivity is from r²SCAN in VASP.", "check_against_measurements": {"summary": "This method failed its check, against 20 barriers for holes by photoemission on MoS₂ and WS₂ of one or more layers. A change of insulator was 1.31 eV off (root mean square), where 0.5 was allowed and predicting no change gives 1.28. The values were 1.0 eV off, and the worst, one each of TiO₂ and ZnO, 2.5 eV. Three changes of channel on silica were 0.95 eV off, against 0.57. Six conduction edges by internal photoemission were from 0.4 eV too low to 1.4 eV too high. These figures are from before hydrogen was tethered to the anions in the melt. The channel's gap, which the barrier for electrons subtracts, is unchecked, as are the density, the permittivity and the bonds.", "properties": {}}, "caveats": ["By our own rule, a cell is partly crystallised if its cations' strongest Bragg peak is over half a perfect crystal's. Glassy ones have 0.15 to 0.4 of it, and some lie between.", "The hybrid's gaps of these glasses can miss those of real films by about 2 eV either way. Silica's is 9.9 eV against a measured 8.9 (Afanas'ev and Stesmans, 2000)."], "quench_ps": 14.4, "partly_crystallised": false, "density_g_cm3": 5.857, "optical_permittivity_zz": 3.885, "gap_ev": {"r2scan": 1.767, "hse06": 2.839, "dielectric_dependent_pbe0": 3.645, "dielectric_dependent_pbe0_with_vibrations": 3.316}, "cations": {"Ga": {"anions_around": 4.682, "median_bond_angstrom": 1.892}, "Sn": {"anions_around": 5.818, "median_bond_angstrom": 2.079}}, "largest_force_left_ev_angstrom": 0.051, "structure_from_learned_potential": {"lattice_angstrom": [[11.536, 0.0, 0.0], [0.0, 11.536, 0.0], [0.0, 0.0, 11.536]], "sites_fractional": [["O", 0.7889, 0.3493, 0.1853], ["O", 0.2849, 0.4903, 0.9363], ["O", 0.1783, 0.6535, 0.0861], ["O", 0.532, 0.2094, 0.5474], ["Ga", 0.2228, 0.2494, 0.4533], ["O", 0.9615, 0.2232, 0.0035], ["Ga", 0.7885, 0.7077, 0.6919], ["O", 0.1278, 0.8574, 0.6301], ["Ga", 0.1652, 0.8593, 0.4679], ["O", 0.5649, 0.0945, 0.0885], ["O", 0.9658, 0.4917, 0.4412], ["O", 0.5539, 0.8629, 0.8807], ["Sn", 0.0366, 0.3497, 0.9119], ["O", 0.17, 0.8543, 0.1757], ["Ga", 0.4482, 0.3617, 0.5776], ["O", 0.9327, 0.4259, 0.8029], ["Ga", 0.8349, 0.7463, 0.1915], ["Ga", 0.4759, 0.7269, 0.8392], ["Ga", 0.6524, 0.1338, 0.4644], ["Ga", 0.4537, 0.2361, 0.3379], ["Sn", 0.2382, 0.8872, 0.7647], ["O", 0.3729, 0.712, 0.2378], ["Sn", 0.7336, 0.5084, 0.5201], ["Sn", 0.6844, 0.8324, 0.4706], ["O", 0.1728, 0.3092, 0.028], ["Ga", 0.3534, 0.5614, 0.3021], ["Sn", 0.3199, 0.333, 0.8639], ["O", 0.7511, 0.9675, 0.8922], ["Ga", 0.9414, 0.8982, 0.5739], ["O", 0.5418, 0.5815, 0.8733], ["O", 0.6155, 0.3689, 0.774], ["Sn", 0.6341, 0.9407, 0.0338], ["O", 0.5872, 0.9856, 0.5034], ["O", 0.9747, 0.0866, 0.2206], ["O", 0.1023, 0.7214, 0.4071], ["O", 0.933, 0.7388, 0.6123], ["Sn", 0.3541, 0.6431, 0.6124], ["Ga", 0.9729, 0.3291, 0.5224], ["O", 0.3123, 0.5568, 0.4573], ["O", 0.9619, 0.9773, 0.9625], ["O", 0.9803, 0.769, 0.0405], ["O", 0.1609, 0.2983, 0.7949], ["Sn", 0.4505, 0.5272, 0.0116], ["Sn", 0.9048, 0.0774, 0.384], ["O", 0.8484, 0.7229, 0.837], ["O", 0.5188, 0.5485, 0.3286], ["O", 0.7995, 0.1325, 0.5315], ["O", 0.108, 0.7473, 0.831], ["O", 0.8325, 0.9156, 0.4514], ["O", 0.3164, 0.7872, 0.5175], ["O", 0.5262, 0.7973, 0.4025], ["Ga", 0.1504, 0.168, 0.6937], ["Sn", 0.1351, 0.5439, 0.4593], ["O", 0.9136, 0.9778, 0.7062], ["O", 0.589, 0.0809, 0.7599], ["O", 0.8253, 0.3699, 0.5851], ["O", 0.3918, 0.482, 0.6808], ["O", 0.7136, 0.7487, 0.2943], ["O", 0.3308, 0.743, 0.7609], ["O", 0.9298, 0.6079, 0.2169], ["Sn", 0.4189, 0.9238, 0.4666], ["Sn", 0.1864, 0.4708, 0.1021], ["O", 0.1748, 0.1835, 0.3158], ["O", 0.3798, 0.9645, 0.6453], ["Sn", 0.6284, 0.438, 0.2387], ["O", 0.7352, 0.0916, 0.3212], ["Ga", 0.4631, 0.2211, 0.0576], ["O", 0.3544, 0.4761, 0.1614], ["O", 0.7641, 0.8237, 0.0676], ["O", 0.0494, 0.371, 0.1942], ["O", 0.1511, 0.0804, 0.0953], ["O", 0.0062, 0.2066, 0.6311], ["O", 0.266, 0.9388, 0.3727], ["O", 0.3515, 0.9884, 0.1153], ["O", 0.5745, 0.4596, 0.5562], ["O", 0.8256, 0.1981, 0.8065], ["Ga", 0.0634, 0.2151, 0.1452], ["Sn", 0.082, 0.7059, 0.2322], ["Ga", 0.0713, 0.6656, 0.9599], ["Sn", 0.2859, 0.0685, 0.2512], ["O", 0.7796, 0.0797, 0.0775], ["O", 0.3764, 0.2191, 0.1961], ["O", 0.7403, 0.6774, 0.5225], ["Ga", 0.8653, 0.8411, 0.9347], ["Sn", 0.4518, 0.1179, 0.6722], ["O", 0.358, 0.1684, 0.9388], ["Ga", 0.648, 0.9377, 0.7692], ["O", 0.9549, 0.8414, 0.2465], ["O", 0.3909, 0.2711, 0.715], ["Ga", 0.8728, 0.1227, 0.6725], ["O", 0.7015, 0.8432, 0.6559], ["O", 0.2695, 0.8956, 0.9383], ["O", 0.0484, 0.5077, 0.9877], ["Ga", 0.259, 0.0512, 0.9745], ["Sn", 0.0254, 0.9451, 0.1211], ["O", 0.9324, 0.2601, 0.3823], ["Ga", 0.0672, 0.7091, 0.6857], ["O", 0.1643, 0.602, 0.6225], ["O", 0.5859, 0.3126, 0.1247], ["Sn", 0.7802, 0.3722, 0.7585], ["O", 0.1908, 0.0531, 0.8021], ["O", 0.461, 0.3571, 0.9621], ["O", 0.3664, 0.3276, 0.4361], ["O", 0.5252, 0.8433, 0.1322], ["Sn", 0.3321, 0.814, 0.0953], ["O", 0.425, 0.0793, 0.3669], ["O", 0.739, 0.5491, 0.6996], ["O", 0.6077, 0.2744, 0.3391], ["Ga", 0.5631, 0.5191, 0.7237], ["O", 0.7544, 0.4874, 0.3505], ["Sn", 0.5524, 0.7103, 0.2434], ["Ga", 0.8587, 0.1048, 0.9411], ["O", 0.0363, 0.9828, 0.4673], ["O", 0.2515, 0.1512, 0.5743], ["O", 0.5917, 0.5706, 0.1215], ["Sn", 0.912, 0.4296, 0.2824], ["O", 0.4016, 0.6975, 0.9906], ["O", 0.1334, 0.3696, 0.508], ["O", 0.1721, 0.5481, 0.2798], ["O", 0.5187, 0.6756, 0.674], ["Sn", 0.6997, 0.1898, 0.1803]]}, "structure_after_r2scan": {"lattice_angstrom": [[11.849, 0.008, -0.036], [0.008, 11.227, 0.23], [-0.036, 0.23, 11.467]], "sites_fractional": [["O", 0.7846, 0.3524, 0.1843], ["O", 0.2883, 0.4919, 0.9398], ["O", 0.1851, 0.6599, 0.083], ["O", 0.5348, 0.2101, 0.5486], ["Ga", 0.2169, 0.2466, 0.4434], ["O", 0.964, 0.2264, 0.0037], ["Ga", 0.7997, 0.701, 0.6972], ["O", 0.1282, 0.8599, 0.6254], ["Ga", 0.1606, 0.8657, 0.4639], ["O", 0.5741, 0.0991, 0.0663], ["O", 0.9695, 0.4925, 0.4421], ["O", 0.56, 0.8639, 0.8764], ["Sn", 0.0459, 0.3515, 0.9105], ["O", 0.1629, 0.8549, 0.1847], ["Ga", 0.4438, 0.3557, 0.572], ["O", 0.9351, 0.4268, 0.8039], ["Ga", 0.8282, 0.7465, 0.2068], ["Ga", 0.4754, 0.7313, 0.8382], ["Ga", 0.6514, 0.1402, 0.4612], ["Ga", 0.4504, 0.238, 0.33], ["Sn", 0.2325, 0.8879, 0.7635], ["O", 0.3736, 0.7165, 0.24], ["Sn", 0.722, 0.5046, 0.5232], ["Sn", 0.6787, 0.8308, 0.4736], ["O", 0.1699, 0.3076, 0.0383], ["Ga", 0.3548, 0.561, 0.3077], ["Sn", 0.3303, 0.349, 0.8412], ["O", 0.7595, 0.9592, 0.894], ["Ga", 0.9358, 0.895, 0.5678], ["O", 0.5409, 0.5827, 0.877], ["O", 0.6233, 0.3619, 0.7837], ["Sn", 0.6417, 0.9352, 0.0294], ["O", 0.5863, 0.9867, 0.507], ["O", 0.975, 0.0926, 0.2213], ["O", 0.1016, 0.7221, 0.4076], ["O", 0.936, 0.7312, 0.6108], ["Sn", 0.3495, 0.6408, 0.6185], ["Ga", 0.9713, 0.3348, 0.5255], ["O", 0.3127, 0.5529, 0.464], ["O", 0.964, 0.9773, 0.9629], ["O", 0.9909, 0.7673, 0.0461], ["O", 0.1676, 0.3075, 0.7925], ["Sn", 0.4504, 0.5271, 0.0166], ["Sn", 0.8958, 0.0794, 0.3804], ["O", 0.8651, 0.7166, 0.8405], ["O", 0.517, 0.5464, 0.3327], ["O", 0.7957, 0.1344, 0.529], ["O", 0.1109, 0.7518, 0.8244], ["O", 0.8248, 0.9143, 0.4481], ["O", 0.313, 0.7891, 0.5201], ["O", 0.5223, 0.7971, 0.4077], ["Ga", 0.1503, 0.1771, 0.6892], ["Sn", 0.1372, 0.5432, 0.4606], ["O", 0.9071, 0.9703, 0.7008], ["O", 0.6134, 0.0829, 0.7583], ["O", 0.8228, 0.3719, 0.5897], ["O", 0.3868, 0.47, 0.6963], ["O", 0.7068, 0.7485, 0.3025], ["O", 0.3306, 0.7435, 0.7651], ["O", 0.9242, 0.6074, 0.2221], ["Sn", 0.4165, 0.9253, 0.469], ["Sn", 0.1911, 0.4708, 0.1034], ["O", 0.1803, 0.1924, 0.2975], ["O", 0.3835, 0.9668, 0.6479], ["Sn", 0.6281, 0.4377, 0.2425], ["O", 0.7313, 0.1003, 0.3162], ["Ga", 0.4637, 0.2189, 0.0457], ["O", 0.3539, 0.4756, 0.1673], ["O", 0.7684, 0.8109, 0.0692], ["O", 0.0441, 0.3794, 0.1962], ["O", 0.1518, 0.0793, 0.0935], ["O", 0.0013, 0.2133, 0.6403], ["O", 0.2628, 0.9471, 0.3743], ["O", 0.35, 0.9802, 0.1108], ["O", 0.5655, 0.4608, 0.566], ["O", 0.8259, 0.1938, 0.8061], ["Ga", 0.0703, 0.2209, 0.1537], ["Sn", 0.0735, 0.7044, 0.2311], ["Ga", 0.0756, 0.6714, 0.957], ["Sn", 0.2881, 0.0678, 0.2412], ["O", 0.784, 0.0746, 0.078], ["O", 0.3809, 0.2175, 0.1853], ["O", 0.7468, 0.6745, 0.522], ["Ga", 0.8709, 0.8339, 0.9411], ["Sn", 0.4732, 0.1096, 0.6799], ["O", 0.3549, 0.1721, 0.931], ["Ga", 0.6645, 0.932, 0.7692], ["O", 0.9489, 0.843, 0.2477], ["O", 0.3827, 0.2537, 0.7014], ["Ga", 0.8712, 0.1224, 0.6705], ["O", 0.7046, 0.8322, 0.659], ["O", 0.2567, 0.8931, 0.9391], ["O", 0.0581, 0.511, 0.9844], ["Ga", 0.253, 0.0554, 0.9676], ["Sn", 0.025, 0.9513, 0.1244], ["O", 0.9318, 0.2629, 0.3856], ["Ga", 0.07, 0.7073, 0.6814], ["O", 0.1669, 0.5969, 0.6265], ["O", 0.5815, 0.3157, 0.1256], ["Sn", 0.7845, 0.3721, 0.7661], ["O", 0.1857, 0.056, 0.801], ["O", 0.4642, 0.3603, 0.9512], ["O", 0.3617, 0.3228, 0.4309], ["O", 0.5395, 0.8561, 0.1409], ["Sn", 0.3117, 0.8049, 0.0927], ["O", 0.4275, 0.0757, 0.3593], ["O", 0.7338, 0.5482, 0.7075], ["O", 0.5984, 0.2809, 0.3466], ["Ga", 0.5655, 0.5152, 0.7324], ["O", 0.752, 0.4828, 0.3551], ["Sn", 0.549, 0.7146, 0.2463], ["Ga", 0.8656, 0.1075, 0.9437], ["O", 0.0271, 0.9819, 0.4597], ["O", 0.2257, 0.1371, 0.5612], ["O", 0.5879, 0.5739, 0.1244], ["Sn", 0.9081, 0.4275, 0.2849], ["O", 0.4094, 0.7044, 0.9965], ["O", 0.1341, 0.3659, 0.5081], ["O", 0.1743, 0.5507, 0.2809], ["O", 0.5106, 0.6718, 0.672], ["Sn", 0.6995, 0.1914, 0.165]]}, "run_times": ["r²SCAN and HSE06 on the channel in our DFT code, 2 runs (3 to 12 atoms): 24 to 45 s each on 16 vCPUs (AMD EPYC, Intel Xeon).", "melt, quench and vibrations of the glass with PET-MAD, 6 runs (121 atoms): 1,995 to 3,324 s each on 4 vCPUs (AMD EPYC).", "r²SCAN relaxation of the glass in our DFT code, 6 runs (121 atoms): 168 to 764 s each on 16 vCPUs (AMD EPYC, Intel Xeon).", "levels of the glass in our DFT code, once with HSE06 and twice with dielectric-dependent PBE0, 6 runs (121 atoms): 390 to 684 s each on 16 vCPUs (AMD EPYC, Intel Xeon).", "melt and quench of the film with PET-MAD, 16 runs (144 atoms): 1,866 to 4,532 s each on 4 vCPUs (AMD EPYC).", "relaxation of the sheet on the film with PET-MAD and D3, 16 runs (180 atoms): 443 to 1,261 s each on 4 vCPUs (AMD EPYC).", "r²SCAN+rVV10 relaxation of the stack in our DFT code, 16 runs (180 atoms): 93 to 167 s each on 16 vCPUs (AMD EPYC, Intel Xeon)."]}